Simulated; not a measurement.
{"formula": "BaCdPF", "space_group": "P4/nmm", "property": "Bader charges", "method": {"name": "r²SCAN, with Bader's analysis of the density", "program": "our DFT code", "known_error": "In our tests on over 100 crystals, our DFT code's and VASP's mean charges of an element differed by 0.01 e in the median, and by about 0.3 e at most, in perchlorates, where our DFT code's match a calculation with all the electrons."}, "notes": ["A Bader charge is not an oxidation state: in a salt it's usually smaller, and in an alloy it also counts how the atoms share the space.", "Our own script averages the atoms' charges, and gives any maximum of the density on a bond between two like atoms of a non-metal or metalloid to those atoms.", "The remaining notes are on the crystal's structure and ground state.", "The gap in r²SCAN is typically 20 to 30% too narrow, by our tests."], "structure": {"origin_choice": 2, "cell": {"a": 4.347, "c": 9.529}, "sites": [["Ba", "2c", 0.25, 0.25, 0.3419], ["Cd", "2a", 0.75, 0.25, 0], ["P", "2c", 0.25, 0.25, 0.831], ["F", "2b", 0.75, 0.25, 0.5]], "relaxed_in": "r²SCAN", "starting_structure": "a calculated one from the Materials Project"}, "values": {"mean_charges_e": {"Ba": 1.58, "Cd": 0.5, "P": -1.22, "F": -0.86}, "mean_basin_volumes_Å3": {"Ba": 25.2, "Cd": 19.5, "P": 30.2, "F": 15.1}}, "ground_state": {"method": "r²SCAN", "program": "our DFT code", "energy_above_hull_meV_per_atom": 0, "magnetic_order": "none"}, "run_times": {"this_property": ["Our DFT code, r²SCAN single point with Bader charges (8 atoms, 216 k-points): 8 s on 4 vCPUs (AMD EPYC)."]}}